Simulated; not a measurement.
{"formula": "Fe3ZnAl4", "space_group": "P4/mmm", "property": "magnetocrystalline anisotropy and orbital moments", "method": {"name": "r²SCAN with spin–orbit coupling, in the projected form, by second variation, summed by tetrahedra", "program": "dft", "known_error": "On 20 ferromagnetic metals in our tests, given their measured structures and orders, it had the measured easy direction for 16 and the anisotropy constant within a factor of two for 10, but another order can reverse its sign. r²SCAN has no unique form for spins that can tilt. On 60 random magnets with small cells, in the DFT code but with smearing, older PAW data and coarser k-meshes, the spin–orbit part in its multicollinear form, which we trust less, differed from the projected form's by a median of 21%, and had the other sign for 6. In the projected form, second variation came within 10% of self-consistent runs for 56 of the 58 of those that had both."}, "notes": ["These values belong to the calculated collinear order, which may well not be the real one, and another order would have others.", "In the calculated order, spins are parallel out to 2.65 Å, and opposed in all of the Fe1–Fe2 pairs at 3.74 Å and in none of the Fe1–Fe1 pairs at 3.75 Å. An element's sites are numbered as they come in the structure. The real crystal's pattern can be another.", "Spin–orbit coupling is added to the collinear state by second variation. In r²SCAN the spin moments within atomic spheres are Fe1 2.57, Fe2 −2.07, Fe3 2.42, Zn 0.04 μB.", "The anisotropy is for 0 K, and includes the dipolar energy. We haven't tested the orbital moments against measurements.", "The remaining notes are on the crystal's structure and ground state.", "r²SCAN puts the magnetic metals Cr, Fe and Co too low in energy beside many of their compounds, so one that has been made can seem unstable, most of all where that element is among its competing phases.", "r²SCAN can give a metal moments that are too large, or that the real one lacks, and can choose the wrong order."], "caution": "The crystal's structure or ground state is in some doubt; see the notes after the results.", "values": {"anisotropy_constant_MJ_per_m3": -0.39, "anisotropy_energy_meV_per_magnetic_atom": -0.086, "easy_plane_at_right_angles_to": "c", "direction_is_clear_of_the_k_point_error": true, "field_that_turns_it_out_of_the_plane_T": 3.0, "spin_magnetisation_T": 0.32, "orbital_moments_μB": {"spins along c": {"Fe1": 0.05, "Fe2": 0.043, "Fe3": 0.05}, "spins along a": {"Fe1": 0.058, "Fe2": 0.042, "Fe3": 0.054}}}, "structure": {"cell": {"a": 3.748, "c": 7.483}, "sites": [["Fe", "1a", 0, 0, 0], ["Fe", "1b", 0, 0, 0.5], ["Fe", "1c", 0.5, 0.5, 0], ["Zn", "1d", 0.5, 0.5, 0.5], ["Al", "4i", 0, 0.5, 0.2432]], "relaxed_in": "r²SCAN", "starting_structure": "a calculated one from the Alexandria database"}, "ground_state": {"method": "r²SCAN", "program": "dft", "energy_above_hull_meV_per_atom": 56, "magnetic_order": "ferrimagnetic"}, "notes_on_the_results": {"notes": ["The spins lie in the plane at right angles to c. Along c they cost 0.086 meV per magnetic atom more, so K = −0.393 MJ/m³, to within about 0.022 from the k-points and how they are summed.", "In meV per magnetic atom, the energy along a less that along c is made of −0.021 from spin–orbit coupling in second variation with smearing, +0.009 from removing the smearing and −0.074 from the dipolar fields between the atoms (without a sample's shape). Half the change in each element's spin–orbit energy is Fe −0.019, Zn +0.005, Al −0.008. That splits what two elements cause together equally between them, and would add up to the first part if second order were exact.", "Orbital moments are means over a site's atoms, projected on orthogonalised (Löwdin) atomic orbitals, in second variation, and positive where parallel to the atom's spin.", "As a magnet it has no easy axis, and so no magnetic hardness.", "The dipolar part is summed over the spin density of the run without spin–orbit coupling. It leaves out each atom's field on itself, taking an atom to be all the points that lie nearest to it.", "In its projected form, r²SCAN sees the spin density only along the direction that is being tested, so a tilt of the spins away from that direction has no exchange field.", "The finest k-mesh has 3,456 points. The directions' energies are summed on it by tetrahedra, which have no smearing but converge more slowly with the k-mesh. The density, the spin and orbital moments and the elements' shares have a Gaussian smearing of 0.1 eV. The PAW data and the cutoff, of 561 eV, are the defaults of the DFT code.", "The remaining notes are on the crystal's structure and ground state.", "The crystal's relaxation moved far from the starting structure.", "Against the structure on which the magnetic orders were first compared, the lowest one's relaxation strains the crystal by up to 2.2%."]}, "run_times": {"this_property": ["r²SCAN single point (8 atoms, 432 k-points, spin-polarised): 13 s on 4 vCPUs (Intel Xeon).", "NumPy and SciPy, dipolar sum over the spin density: 4 s on 4 vCPUs (Intel Xeon).", "r²SCAN single point with force-theorem magnetic anisotropy, continued from the converged state (8 atoms, 432 k-points, 3,456-point k-mesh for the non-self-consistent bands, spin-polarised): 95 s on 4 vCPUs (Intel Xeon).", "Together these used 7.5 vCPU-minutes."]}}